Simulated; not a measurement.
{"formula": "Rb2SrMgI6", "space_group": "R-3", "property": "relaxed structure and formation energy", "method": {"name": "r²SCAN+rVV10", "program": "our DFT code"}, "notes": ["The values with spin–orbit coupling rest on a further run, with no atom moved. All the others leave it out. In our tests on six compounds, our DFT code and VASP differed by 0.01 eV per atom on average in the coupling's effect on the formation energy.", "The hull is built from a list of measured and predicted phases of these elements, in the same method. Most of those were relaxed by a learned potential and then loosely by DFT, which in a few left the potential's cell as it was.", "The formation energy is relative to bcc Rb, fcc Sr (ferromagnetic in r²SCAN+rVV10, unlike the real metal; the moments lower that metal by about 8 meV per Sr atom), hcp Mg and solid I₂.", "Our list of phases has no other structure of this formula, so none was compared.", "The gap of a halide in r²SCAN+rVV10 is typically 25 to 35% too narrow, by our tests.", "With spin–orbit coupling a gap in r²SCAN+rVV10 is usually too narrow, so it needn't be nearer the real one than the gap without."], "structure": {"cell": {"a": 8.594, "c": 20.11}, "sites": [["Rb", "6c", 0, 0, 0.2634], ["Sr", "3a", 0, 0, 0], ["Mg", "3b", 0, 0, 0.5], ["I", "18f", 0.0229, 0.4315, 0.2484]], "relaxed_in": "r²SCAN+rVV10", "before_relaxation": {"source": "a calculated one from the Alexandria database", "space_group": "R3", "cell": {"a": 8.674, "c": 20.869}, "sites": [["Rb", "3a", 0, 0, 0], ["Rb", "3a", 0, 0, 0.4932], ["Sr", "3a", 0, 0, 0.7312], ["Mg", "3a", 0, 0, 0.2311], ["I", "9b", 0.0177, 0.4331, 0.9759], ["I", "9b", 0.1023, 0.7458, 0.8152]]}}, "values": {"formation_energy_eV_per_atom": -1.608, "energy_above_hull_meV_per_atom": 45, "cohesive_energy_eV_per_atom": 3.02, "band_gap_eV": 4.1, "gap_is_direct": true, "least_direct_gap_eV": 4.1, "density_g_per_cm3": 4.04, "volume_Å3_per_atom": 42.88, "magnetic_order": "none", "formation_energy_with_spin_orbit_eV_per_atom": -1.591, "band_gap_with_spin_orbit_eV": 3.85, "least_direct_gap_with_spin_orbit_eV": 3.85, "dimensions_of_bonding": 3, "is_polar": false, "nearest_neighbours_Å": {"Mg–I": 2.92, "Sr–I": 3.23, "Rb–I": 3.63}, "neighbours": {"Rb": "6 I (3 at 3.63 and 3 at 3.94 Å) [3 more I at 4.51 Å]", "Sr": "6 I at 3.23 Å [SrI₆ octahedron, angles 85 to 95°]", "Mg": "6 I at 2.92 Å [MgI₆ octahedron]", "I": "1 Mg at 2.92 Å, 1 Sr at 3.23 Å and 2 Rb at 3.63 and 3.94 Å"}, "lowest_mixture_of_other_formulas": [{"formula": "RbMgI3", "space_group": "Pnma", "share_of_atoms": 0.5, "formation_energy_eV_per_atom": -1.433, "structure_is_from": "Alexandria"}, {"formula": "RbSr2I5", "space_group": "P2_1/c", "share_of_atoms": 0.343, "formation_energy_eV_per_atom": -1.914, "structure_is_from": "the Materials Project"}, {"formula": "Rb4SrI6", "space_group": "R-3c", "share_of_atoms": 0.157, "formation_energy_eV_per_atom": -1.783, "structure_is_from": "Alexandria"}], "energy_above_that_mixture_meV_per_atom": 45}, "notes_on_the_results": {"notes": ["DFT reaches this structure both by itself and after a learned potential has taken the relaxation's first steps. No distortion of lower symmetry was looked for, except any that an order of spins or orbitals brings, so the crystal may be unstable against one.", "The crystal's relaxation began in space group R3 with 10 atoms in the primitive cell, and ended within 0.03 Å of the higher symmetry of space group R-3.", "Through its 6 I, Sr shares corners with 6 Mg. Through its 6 I, Mg shares corners with 6 Sr. That count leaves out Rb.", "No moments survive from a start with parallel spins.", "The band gap is direct, at Γ."], "on_the_method": {"known_error": "On compounds with a large volume per atom in our tests, it missed measured formation enthalpies by 0.06 eV per atom and volumes by 1.7% on average. Its competing phases and elements may have used any of our builds. Put on one zero, their energies agreed within 0.13 meV per atom in nine of ten, but about one magnetic run in fifty ended in another state."}}, "run_times": {"relaxation_and_ground_state": ["The learned potential PET-MAD, first guess at the structure, which DFT may not use (10 atoms): 23 s on 4 vCPUs (Intel Xeon).", "Our DFT code, r²SCAN+rVV10 single point, 3 runs (10 atoms): from 14 s (16 k-points) to 42 s (3×3×3 k-mesh, spin-polarised) on 4 vCPUs (Intel Xeon), summing to 88 s.", "Our DFT code, r²SCAN+rVV10 relaxation, 2 runs (10 atoms): 14 s (98 k-points, 2 steps) and 26 s (3×3×3 k-mesh, 6 steps) on 16 vCPUs (Intel Xeon).", "Our DFT code, r²SCAN+rVV10 relaxation (10 atoms, 16 k-points, 6 steps): 33 s on 4 vCPUs (Intel Xeon).", "Our DFT code, r²SCAN+rVV10 single point with band energies (10 atoms, 3×3×3 k-mesh, bands at 43 k-points): 9 s on 16 vCPUs (Intel Xeon).", "Our DFT code, r²SCAN+rVV10 single point with band energies (10 atoms, 3×3×3 k-mesh, bands at 18 k-points): 37 s on 4 vCPUs (Intel Xeon).", "Our DFT code, r²SCAN+rVV10+SOC single point with band energies, 2 runs (10 atoms, 16 k-points): 9 s (bands at 7 k-points) and 13 s (with a search for the band edges over many further k-points) on 16 vCPUs (Intel Xeon).", "Together these used 31 vCPU-minutes."]}}